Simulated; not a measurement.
{"formula": "VAl", "space_group": "Cmmm", "property": "optical response and colour of a metal", "method": {"name": "r²SCAN", "program": "dft", "known_error": "In our tests on 21 metals, its reflectance near 633 nm missed the measured one by 4 percentage points in the median, but by 19 to 28 in copper, TiN and AuAl₂, and in an earlier test by 38 in VN."}, "notes": ["The spectrum is that of independent particles, without local fields or spin–orbit coupling. The free electrons' damping isn't calculated, but taken as 0.1 eV. The transitions between bands are smeared by 0.1 eV, and their lifetimes, which would smooth peaks and dips, are left out.", "A reflectance is a flat surface's at normal incidence, and the colour is that of its mirror reflection in daylight. They and ε are means over polarisations. The film is free-standing and has that mean ε, and the sunlight is AM1.5G. The sphere is far smaller than the wavelength, and a value for a range is a mean over photon energy.", "These are the figures of the magnetic order that is given, and can change much with that order. The plasma energy and colour can be far off if the moments are false.", "The lowest plasmon is taken as the first energy at which ε₁ rises through zero with an ε₂ under 2, or under 5 if that zero is sharp. The strongest peak of energy loss can lie far higher. Over 8 eV ε₁ often grazes zero, so the plasmon can be many eV wide, and another zero could have counted. Its energy hasn't been tested against measurement.", "The remaining notes are on the crystal's structure and ground state.", "r²SCAN can give a metal moments that are too large, or that the real one lacks, and can choose the wrong order.", "r²SCAN's large moments on V made several metals' volumes over 5% too large in our tests."], "caution": "The crystal's structure or ground state is in some doubt; see the notes after the results.", "values": {"unscreened_plasma_energy_of_free_electrons_eV": 3.22, "least_unscreened_plasma_energy_over_polarisations_eV": 2.49, "polarisation_of_plasmon_and_onset": "along b", "lowest_plasmon_eV": 18.18, "interband_onset_eV": null, "reflectance_percent": {"450 nm": 53, "550 nm": 54, "633 nm": 54, "650 nm": 55}, "permittivity_at_633_nm": {"ε1": 7.3, "ε2": 25}, "interband_ε2": {"0.5 eV": 26, "0.75 eV": 29, "1 eV": 21, "1.25 eV": 23, "1.5 eV": 22, "2 eV": 24, "3 eV": 19, "5 eV": 7.9}, "colour_CIELAB": {"L*": 78, "a*": -1, "b*": 1, "C*": 1}, "sunlight_absorbed_by_an_opaque_piece_percent": 46, "daylight_through_a_10_nm_film_percent": 18, "width_of_hyperbolic_range_eV": 0.0, "absorption_of_a_small_sphere_in_water_um2_per_um3": {"400 to 700 nm": 11, "700 to 1350 nm": 3.8}, "mean_interband_ε2_from_800_to_2500_nm": 24}, "structure": {"cell": {"a": 3.479, "b": 4.114, "c": 4.062}, "sites": [["V", "2a", 0, 0, 0], ["Al", "2c", 0.5, 0, 0.5]], "relaxed_in": "r²SCAN", "starting_structure": "a calculated one from the Materials Project"}, "ground_state": {"method": "r²SCAN", "program": "dft", "energy_above_hull_meV_per_atom": 40, "magnetic_order": "antiferromagnetic"}, "notes_on_the_results": {"notes": ["The free electrons' plasma energy is 3.22 eV (2.5 along a, 3.7 along b and 3.4 along c). The plasmon is given for light polarised along b, where the crystal conducts best. That polarisation's ε₁ first rises through zero at 0.99 eV, but with an ε₂ of 27 that is too damped to count as a plasmon. The lowest zero that is sharp, or has little loss, is the plasmon at 18.18 eV.", "Up to 8 eV, the mean ε₂ of the transitions between bands has local peaks of 28 at 0.7 eV, 28 at 1.8 eV and 12 at 6.2 eV. For light polarised along b, the ε₂ of the transitions between bands is already over 1 at 0.3 eV, the lowest energy that is looked at, so no onset is given. A clear window, in which it stays under 1 just above the plasmon, is looked for only where the plasmon lies under 5 eV.", "At 633 nm, depending on the polarisation, it reflects 51% along a, 57% along b and 54% along c, a contrast of 6 points.", "The absorption of a small sphere of it in water has no strong, clear peak between 0.5 and 5 eV, but rises to 61 μm² per μm³ by 5 eV. The sphere's plasmon needs ε₁ near −3.5 and a small ε₂.", "From 4.70 eV to 5.96 eV, ε₁ is negative for one polarisation and positive for another, and that is the widest of several such stretches. But to count as hyperbolic it has to be larger in size than ε₂ in both, and no such range is 0.05 eV wide. Within that stretch it comes nearest at 5.21 eV, where ε is 0.38 + 7.0i along a, 2.1 + 8.7i along b and −1.7 + 6.6i along c.", "The remaining notes are on the crystal's structure and ground state.", "The crystal lies 40 meV per atom above another structure of this formula, one from OQMD in space group P2_1/m."]}, "run_times": {"this_property": ["r²SCAN single point with independent-particle optics (4 atoms, 4,704 k-points, 29 empty bands, spin-polarised): 2.8 min on 16 vCPUs (AMD EPYC)."]}}